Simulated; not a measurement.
{"formula": "SrCoSb2", "space_group": "P2_1/m", "property": "Bader charges", "method": {"name": "r²SCAN+rVV10, with Bader's analysis of the density", "program": "our DFT code", "known_error": "In our tests on over 100 crystals, our DFT code's and VASP's mean charges of an element differed by 0.01 e in the median, and by about 0.3 e at most, in perchlorates, where our DFT code's match a calculation with all the electrons."}, "notes": ["Sites are numbered by element in the order of the structure's list, and are given only where an element's atoms differ by 0.05 e or more.", "A Bader charge is not an oxidation state: in a salt it's usually smaller, and in an alloy it also counts how the atoms share the space.", "Our own script averages the atoms' charges, and gives any maximum of the density on a bond between two like atoms of a non-metal or metalloid to those atoms.", "Electrons between the atoms, as in an electride, count as an atom's unless the density has a maximum there.", "The values leave out spin–orbit coupling.", "The remaining notes are on the crystal's structure and ground state.", "r²SCAN puts the magnetic metals Cr, Fe and Co too low in energy beside many of their compounds, so one that has been made can seem unstable, most of all where that element is among its competing phases.", "A non-collinear magnetic order, of which none was calculated, may be lower.", "r²SCAN+rVV10 can give a metal moments that are too large, or that the real one lacks, and can choose the wrong order."], "caution": "The crystal's structure or ground state is in some doubt; see the notes after the results.", "values": {"mean_charges_e": {"Sr": 1.38, "Co": -0.08, "Sb": -0.65}, "charges_of_unlike_sites_e": {"Sb1": -0.72, "Sb2": -0.58}, "mean_basin_volumes_Å3": {"Sr": 19.4, "Co": 15.5, "Sb": 34.1}}, "structure": {"cell": {"a": 4.426, "b": 4.375, "c": 10.648, "beta": 91.75}, "sites": [["Sr", "2e", 0.2434, 0.25, 0.2514], ["Co", "2e", 0.7241, 0.25, 0.4993], ["Sb", "2e", 0.2417, 0.25, 0.6217], ["Sb", "2e", 0.7191, 0.25, 0.0025]], "relaxed_in": "r²SCAN+rVV10", "starting_structure": "a calculated one from the Alexandria database"}, "ground_state": {"method": "r²SCAN+rVV10", "program": "our DFT code", "energy_above_hull_meV_per_atom": 102, "magnetic_order": "antiferromagnetic"}, "notes_on_the_results": {"notes": ["The remaining notes are on the crystal's structure and ground state.", "The crystal's relaxation began in space group P4/nmm with 8 atoms in the primitive cell, and didn't keep that symmetry.", "Against the structure on which the magnetic orders were first compared, the lowest one's relaxation strains the crystal by up to 2.4% and shifts atoms by up to 0.14 Å."]}, "run_times": {"this_property": ["Our DFT code, r²SCAN+rVV10 single point with Bader charges (16 atoms, 256 k-points, spin-polarised): 4.7 min on 16 vCPUs (Intel Xeon)."]}}